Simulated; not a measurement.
{"formula": "ZnGeF4", "space_group": "P-1", "property": "Bader charges", "method": {"name": "r²SCAN+rVV10, with Bader's analysis of the density", "program": "our DFT code", "known_error": "In our tests on over 100 crystals, our DFT code's and VASP's mean charges of an element differed by 0.01 e in the median, and by about 0.3 e at most, in perchlorates, where our DFT code's match a calculation with all the electrons."}, "notes": ["A Bader charge is not an oxidation state: in a salt it's usually smaller, and in an alloy it also counts how the atoms share the space.", "Our own script averages the atoms' charges, and gives any maximum of the density on a bond between two like atoms of a non-metal or metalloid to those atoms.", "The remaining notes are on the crystal's structure and ground state.", "The gap of a halide in r²SCAN+rVV10 is typically 25 to 35% too narrow, by our tests."], "structure": {"cell": {"a": 4.993, "b": 5.14, "c": 7.16, "alpha": 68.87, "beta": 66.49, "gamma": 85.5}, "sites": [["Zn", "1a", 0, 0, 0], ["Zn", "1e", 0.5, 0.5, 0], ["Ge", "2i", 0.2126, 0.7075, 0.5902], ["F", "2i", -0.0219, 1.0226, 0.287], ["F", "2i", 0.1668, 0.4464, 0.3099], ["F", "2i", 0.2179, 0.4126, 0.8584], ["F", "2i", 0.3863, 0.8674, 0.9058]], "relaxed_in": "r²SCAN+rVV10", "starting_structure": "a calculated one from the Alexandria database"}, "values": {"mean_charges_e": {"Zn": 1.53, "Ge": 1.52, "F": -0.76}, "mean_basin_volumes_Å3": {"Zn": 8.8, "Ge": 17.6, "F": 13.0}}, "ground_state": {"method": "r²SCAN+rVV10", "program": "our DFT code", "energy_above_hull_meV_per_atom": 76, "magnetic_order": "none"}, "run_times": {"this_property": ["Our DFT code, r²SCAN+rVV10 single point with Bader charges (12 atoms, 300 k-points): 15 s on 16 vCPUs (AMD EPYC)."]}}